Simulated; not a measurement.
{"formula": "Ta9O21(AsO4)", "space_group": "I-4", "property": "relaxed structure and formation energy", "method": {"name": "r²SCAN", "program": "dft", "known_error": "On oxides and halides in our tests, it missed measured formation enthalpies by 0.07 eV per atom and volumes by 1% on average. Its competing phases and elements may have used any of our builds. Put on one zero, their energies agreed within 0.13 meV per atom in nine of ten, but about one magnetic run in fifty ended in another state."}, "notes": ["A learned potential took the relaxation's first steps, and DFT finished it. No distortion of lower symmetry was looked for, except any that an order of spins or orbitals brings, so the crystal may be unstable against one.", "The values with spin–orbit coupling rest on a further run, with no atom moved. All the others leave it out.", "The hull is built from a list of measured and predicted phases of these elements, in the same method. Most of those were relaxed by a learned potential and then loosely by DFT, which in a few left the potential's cell as it was.", "In our tests the cohesive energies of 22 transition metals missed by 0.4 eV per atom on average, and a compound carries its elements' errors in proportion.", "A label such as Ta1 counts that element's sites, in the structure's order.", "The formation energy is relative to bcc Ta, black As (not its usual form) and O₂ molecules.", "Our list of phases has no other structure of this formula, so none was compared.", "In a wide-gap oxide of Ti, V, Nb, Ta, Mo or W, the gap in r²SCAN is typically 0 to 15% below the measured edge of absorption, by our tests."], "values": {"formation_energy_eV_per_atom": -2.934, "energy_above_hull_meV_per_atom": 0, "cohesive_energy_eV_per_atom": 7.09, "band_gap_eV": 3.32, "gap_is_direct": false, "least_direct_gap_eV": 3.38, "density_g_per_cm3": 7.41, "volume_Å3_per_atom": 13.48, "magnetic_order": "none", "formation_energy_with_spin_orbit_eV_per_atom": -2.929, "band_gap_with_spin_orbit_eV": 3.29, "least_direct_gap_with_spin_orbit_eV": 3.35, "dimensions_of_bonding": 3, "is_polar": false, "nearest_neighbours_Å": {"As–O": 1.68, "Ta–O": 1.82}, "neighbours": {"Ta1": "6 O (2 at 1.91 and 4 at 1.99 Å) [TaO₆ octahedron]", "Ta2 and Ta3": "6 O at 1.82 to 2.26 Å [TaO₆ octahedron, uneven bonds, angles 74 to 106°]", "As": "4 O at 1.68 Å [AsO₄ tetrahedron, angles 107 to 115°]", "O1, O2, O3 and O7": "2 Ta at 1.82 to 2.03 Å (172 to 180° apart)", "O4": "1 As at 1.68 Å and 1 Ta at 2.03 Å (As–O–Ta 136°)", "O5": "3 Ta (1 at 1.98, 1 at 1.99 and 1 at 2.26 Å, the nearest two 149° apart)", "O6": "3 Ta (1 at 1.96, 1 at 2.01 and 1 at 2.25 Å)"}, "shortest_distances_of_other_pairs_Å": {"Ta–Ta": 3.37}, "lowest_mixture_of_other_formulas": [{"formula": "Ta2O5", "space_group": "C2/c", "share_of_atoms": 0.8, "formation_energy_eV_per_atom": -3.09, "structure_is_by_analogy": true}, {"formula": "TaO(AsO4)", "space_group": "Cmc2_1", "share_of_atoms": 0.2, "formation_energy_eV_per_atom": -2.227, "structure_is_from": "our own calculations"}], "energy_above_that_mixture_meV_per_atom": -16}, "structure": {"cell": {"a": 15.696, "c": 3.829}, "sites": [["Ta", "2a", 0, 0, 0], ["Ta", "8g", 0.1043, 0.22, 0.9957], ["Ta", "8g", 0.1174, 0.6752, 0.9991], ["As", "2c", 0, 0.5, 0.25], ["O", "2b", 0, 0, 0.5], ["O", "8g", 0.0106, 0.7205, 0.9954], ["O", "8g", 0.052, 0.1159, 0.9986], ["O", "8g", 0.0536, 0.427, 0.4857], ["O", "8g", 0.1133, 0.2524, 0.4947], ["O", "8g", 0.1468, 0.6579, 0.5061], ["O", "8g", 0.1758, 0.7825, 0.0113]], "relaxed_in": "r²SCAN", "before_relaxation": {"source": "a guess, made by putting other elements into another crystal's structure, and relaxing or resizing it with learned potentials", "space_group": "I-4", "cell": {"a": 15.688, "c": 3.83}, "sites": [["Ta", "2a", 0, 0, 0], ["Ta", "8g", 0.1046, 0.2201, 0.9952], ["Ta", "8g", 0.1174, 0.6751, 0.9985], ["As", "2c", 0, 0.5, 0.25], ["O", "2b", 0, 0, 0.5], ["O", "8g", 0.0107, 0.7212, 0.9933], ["O", "8g", 0.0534, 0.1153, 0.9988], ["O", "8g", 0.0536, 0.4267, 0.4849], ["O", "8g", 0.1129, 0.2524, 0.4938], ["O", "8g", 0.1466, 0.6577, 0.5065], ["O", "8g", 0.1771, 0.7816, 0.013]]}}, "notes_on_the_results": {"notes": ["Through its 6 O, Ta1 shares corners with 6 Ta (Ta–O–Ta 177 to 180°). Through its 6 O, Ta2 shares edges with 2 Ta, and corners with 5 Ta (Ta–O–Ta 149 to 177°). Through its 6 O, Ta3 shares edges with 2 Ta, and corners with 4 Ta (Ta–O–Ta 149 to 176°) and 1 As. Through its 4 O, As shares corners with 4 Ta.", "The relaxed crystal is itself among the listed phases, one built by analogy with a form of Nb₉AsO₂₅.", "No moments survive from a start with parallel spins.", "The band gap is indirect, from the zone-boundary point k = (0.5, 0.5, 0.5) to a point near k = (1, 0, 0.26). The least direct gap lies at a point near k = (1, 0, 0.24). Here k is in the reciprocal axes of the conventional cell."]}, "run_times": {"relaxation_and_ground_state": ["The learned potential PET-MAD, first guess at the structure, which DFT may not use (35 atoms): 16 s on 4 vCPUs (AMD EPYC).", "r²SCAN single point, 2 runs (35 atoms): 12 s (24 k-points, spin-polarised) and 13 s (80 k-points) on 16 vCPUs (AMD EPYC).", "r²SCAN single point (35 atoms, 12 k-points): 14 s on 4 vCPUs (AMD EPYC).", "r²SCAN relaxation (35 atoms, 24 k-points, 6 steps): 13 s on 16 vCPUs (AMD EPYC).", "r²SCAN single point with band energies, 3 runs (35 atoms, 24 k-points): from 19 s (bands at 26 k-points) to 25 s (bands at 48 k-points) on 16 vCPUs (AMD EPYC), summing to 68 s.", "r²SCAN+SOC single point with band energies (35 atoms, 12 k-points, bands at 10 k-points): 36 s on 16 vCPUs (AMD EPYC).", "Together these used 40 vCPU-minutes."]}}